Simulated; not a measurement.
{"formula": "Rb3TcN3", "space_group": "P2_1/c", "property": "relaxed structure and formation energy", "method": {"name": "r²SCAN", "program": "dft", "known_error": "On compounds other than oxides and halides in our tests, it missed measured formation enthalpies by 0.06 eV per atom and volumes by 1.6% on average. Its competing phases and elements may have used any of our builds. Put on one zero, their energies agreed within 0.13 meV per atom in nine of ten, but about one magnetic run in fifty ended in another state."}, "notes": ["A learned potential took the relaxation's first steps, and DFT finished it. No distortion of lower symmetry was looked for, except any that an order of spins or orbitals brings, so the crystal may be unstable against one.", "The hull is built from a list of measured and predicted phases of these elements, in the same method. Most of those were relaxed by a learned potential and then loosely by DFT, which in a few left the potential's cell as it was.", "In our tests the cohesive energies of 22 transition metals missed by 0.4 eV per atom on average, and a compound carries its elements' errors in proportion.", "The density takes Tc's mass number as 98.", "A label such as Rb1 counts that element's sites, in the structure's order.", "The formation energy is relative to bcc Rb, hcp Tc and N₂ molecules.", "Our list of phases has no other structure of this formula, so none was compared.", "Technetium has no stable isotope, so this crystal is radioactive.", "The gap in r²SCAN is typically 20 to 30% too narrow, by our tests."], "structure": {"cell": {"a": 7.728, "b": 7.002, "c": 11.308, "beta": 95.41}, "sites": [["Rb", "4e", 0.0366, 0.094, 0.1561], ["Rb", "4e", 0.3652, 0.1806, 0.9306], ["Rb", "4e", 0.3631, 0.6798, 0.8065], ["Tc", "4e", 0.1469, 0.5679, 0.0606], ["N", "4e", 0.1007, 0.0637, 0.4077], ["N", "4e", 0.233, 0.6998, 0.5403], ["N", "4e", 0.2767, 0.0674, 0.6676]], "relaxed_in": "r²SCAN", "before_relaxation": {"source": "a calculated one from the Alexandria database", "space_group": "P2_1/c", "cell": {"a": 7.762, "b": 7.199, "c": 11.433, "beta": 95.56}, "sites": [["Rb", "4e", 0.0437, 0.1038, 0.1566], ["Rb", "4e", 0.3615, 0.1845, 0.9285], ["Rb", "4e", 0.3624, 0.6854, 0.8082], ["Tc", "4e", 0.1456, 0.5699, 0.0608], ["N", "4e", 0.1032, 0.0574, 0.4073], ["N", "4e", 0.2284, 0.6987, 0.542], ["N", "4e", 0.28, 0.0625, 0.6671]]}}, "values": {"formation_energy_eV_per_atom": -0.344, "energy_above_hull_meV_per_atom": 0, "cohesive_energy_eV_per_atom": 3.61, "band_gap_eV": 1.45, "gap_is_direct": false, "least_direct_gap_eV": 1.52, "density_g_per_cm3": 4.32, "volume_Å3_per_atom": 21.75, "magnetic_order": "none", "dimensions_of_bonding": 3, "is_polar": false, "nearest_neighbours_Å": {"Tc–N": 1.77, "Rb–N": 2.71}, "neighbours": {"Rb1": "6 N (4 at 2.85 to 3.01 and 2 at 3.47 to 3.51 Å) and 2 Rb at 3.48 and 3.53 Å [1 more N at 3.76 Å]", "Rb2": "5 N (1 at 2.71 and 4 at 3.09 to 3.33 Å)", "Rb3": "5 N at 2.88 to 3.17 Å", "Tc": "4 N at 1.77 to 1.98 Å and 1 Tc at 2.71 Å [TcN₄ tetrahedron, uneven bonds, angles 93 to 115°]", "N1": "2 Tc at 1.96 and 1.98 Å (87° apart) and 4 Rb (3 at 2.71 to 2.96 and 1 at 3.51 Å)", "N2 and N3": "1 Tc at 1.77 to 1.78 Å and 6 Rb at 2.88 to 3.47 Å"}, "shortest_distances_of_other_pairs_Å": {"Rb–Tc": 3.54}, "lowest_mixture_of_other_formulas": [{"formula": "Rb5Tc2N6", "space_group": "C2/c", "share_of_atoms": 0.929, "formation_energy_eV_per_atom": -0.33, "structure_is_from": "Alexandria"}, {"formula": "Rb", "share_of_atoms": 0.071}], "energy_above_that_mixture_meV_per_atom": -38}, "notes_on_the_results": {"notes": ["Through its 4 N, Tc shares an edge with 1 Tc. That count leaves out Rb.", "The relaxed crystal is itself among the listed phases, one from Alexandria.", "No moments survive from a start with parallel spins.", "The band gap is indirect, from a point near k = (0.5, 0.23, 0) to Γ. The least direct gap lies at Γ. Here k is in the reciprocal axes of the conventional cell."]}, "run_times": {"relaxation_and_ground_state": ["The learned potential PET-MAD, first guess at the structure, which DFT may not use (28 atoms): 13 s on 4 vCPUs (AMD EPYC).", "r²SCAN single point, 2 runs (28 atoms): 6 s (18 k-points, spin-polarised) and 21 s (72 k-points) on 16 vCPUs.", "r²SCAN relaxation (28 atoms, 18 k-points, 6 steps): 14 s on 16 vCPUs (Intel Xeon).", "r²SCAN single point with band energies, 3 runs (28 atoms, 18 k-points): from 17 s (bands at 15 k-points) to 37 s (bands at 69 k-points) on 16 vCPUs (Intel Xeon), summing to 74 s.", "Together these used 32 vCPU-minutes."]}}